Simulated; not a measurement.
{"formula": "Y2Ni3Ge", "space_group": "R-3m", "property": "orbital make-up of the electronic states", "method": {"name": "r²SCAN, with Löwdin's projections of the states", "program": "our DFT code", "known_error": "In our tests on 61 crystals, our DFT code and VASP agreed within 0.05 eV on a centre and 1 point on a share nine times in ten, but another choice of orbitals often changes a share by 10 to 60% of itself, and typically moves a centre by 0.1 eV, or by 0.3 for an early metal's d and 0.7 for a metal's p."}, "notes": ["Our DFT code projects the states on free atoms' orbitals, made orthogonal by Löwdin's method, and our own script averages over energy, so counts and shares are approximate.", "A shell's centre is the mean energy of the middle 80% of its filled states, over all its element's atoms, and its marks are the means around their 10% and 90% points. Its count includes its share of the bonds, so a formally empty shell has one too.", "Energies are from the Fermi level, and states are counted down to −12 eV, or −17 for Y 4d, Ge 4s and Ge 4p. A shell may have gaps between its marks, so its centre is a mean and needn't be a level. Weight in a distant band can pull a mark far out, and the centre too.", "Densities of states are of both spins, and are converged to about 5%, except beside narrow peaks and in dips. Those at the Fermi level are averaged over about 0.1 eV, so beside a steep edge they take in its tail.", "The rest of the states lies in shells that aren't named, such as most elements' outer s, or in no orbital, as between the atoms. Most metals' empty p shells aren't projected on, so their neighbours' counts and shares take in part of that weight.", "The d shell of Y is wide enough to take in part of the neighbours' states, so its weight in the filled states and at the Fermi level can be too high."], "values": {"filled_shells": {"Y 4d": {"electrons_per_atom": 2.3, "centre_eV": -2.47, "lower_mark_eV": -5.8, "upper_mark_eV": -0.4}, "Ni 3d": {"electrons_per_atom": 8.8, "centre_eV": -2.01, "lower_mark_eV": -3.2, "upper_mark_eV": -1.0}, "Ge 4s": {"electrons_per_atom": 1.4, "centre_eV": -9.42, "lower_mark_eV": -10.1, "upper_mark_eV": -4.4}, "Ge 4p": {"electrons_per_atom": 3.1, "centre_eV": -3.69, "lower_mark_eV": -5.7, "upper_mark_eV": -1.1}}, "states_at_the_fermi_level_per_eV_per_atom": 0.55, "mean_states_per_eV_per_atom_in_ranges_from_the_fermi_level": {"−1.5 to 0 eV": 1.14, "−0.3 to 0 eV": 0.57, "0 to 0.3 eV": 0.58, "0 to 1.5 eV": 0.82}, "shares_at_the_fermi_level_percent": {"Ni 3d": 39, "Y 4d": 36, "Ge 4p": 8, "Ge 4s": 1, "the rest": 16}, "states_at_the_fermi_level_per_eV_per_atom_of_its_element": {"Y 4d": 0.58, "Ni 3d": 0.43, "Ge 4s": 0.038, "Ge 4p": 0.26}}, "structure": {"cell": {"a": 5.197, "c": 12.239}, "sites": [["Y", "6c", 0, 0, 0.3774], ["Ni", "9d", 0.5, 0, 0.5], ["Ge", "3a", 0, 0, 0]], "relaxed_in": "r²SCAN", "starting_structure": "a calculated one from the Open Quantum Materials Database"}, "ground_state": {"method": "r²SCAN", "program": "our DFT code", "energy_above_hull_meV_per_atom": 102, "magnetic_order": "none"}, "notes_on_the_results": {"notes": ["Within 1.5 eV of the Fermi level the density of states, per eV and atom and averaged over about 0.1 eV, is highest (2.49) at −1.25 eV. It stays above half of that from −2.88 to −1.02 eV, which reaches beyond those 1.5 eV. Within 1.5 eV of the Fermi level it is lowest (0.53) at +0.80 eV."]}, "run_times": {"this_property": ["Our DFT code, r²SCAN single point with density of states (6 atoms, 9×9×9 k-mesh, 16×16×16 k-mesh for the density of states): 15 s on 16 vCPUs (Intel Xeon)."]}}